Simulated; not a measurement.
{"formula": "C24H46Cl2P2Pd", "space_group": "P-1", "property": "effective masses", "method": {"name": "r²SCAN+rVV10 without spin–orbit coupling or phonons, as the bare bands' conductivity masses, averaged over each edge's carriers at 300 K", "program": "The DFT code and BoltzTraP2 26.3.1"}, "notes": ["A carrier's mass is the harmonic mean over directions.", "The distance to the next band is the least at one k-point, among the states within 0.1 eV of the edge.", "A density-of-states mass gives the effective density of states at 300 K, and can lie under the conductivity mass where a band isn't parabolic.", "Values are capped at 50 mₑ. A heavier mass is only rough, and the interpolation's noise can make it far too light.", "Coordinates of k are in the reciprocal axes of the conventional cell.", "The remaining notes are on the crystal's structure and ground state.", "In a crystal of molecules, the gap in r²SCAN+rVV10 was typically 35 to 45% narrower than by G₀W₀ in our tests."], "caution": "Some of these results are doubtful; see the notes after them.", "structure": {"cell": {"a": 7.691, "b": 7.72, "c": 10.982, "alpha": 97.36, "beta": 104.31, "gamma": 97.18}, "sites": [["Pd", "1a", 0, 0, 0], ["C", "2i", 0.0111, 0.3809, 0.2184], ["C", "2i", 0.0679, 0.1702, 0.3881], ["C", "2i", 0.0979, 0.4956, 0.7213], ["C", "2i", 0.1026, 0.9632, 0.6868], ["C", "2i", 0.148, 0.298, 0.312], ["C", "2i", 0.221, 0.5804, 0.6473], ["C", "2i", 0.2501, 0.8914, 0.7803], ["C", "2i", 0.3073, 0.7154, 0.011], ["C", "2i", 0.3071, 0.7798, 0.1488], ["C", "2i", 0.3444, 0.7528, 0.7197], ["C", "2i", 0.4383, 0.6982, 0.2445], ["C", "2i", 0.4388, 0.7673, 0.3809], ["P", "2i", 0.141, 0.8037, 0.8951], ["H", "2i", 0.0011, 0.3847, 0.6578], ["H", "2i", 0.0406, 0.2454, 0.4705], ["H", "2i", 0.0621, 0.0719, 0.742], ["H", "2i", 0.0868, 0.4555, 0.1644], ["H", "2i", 0.1736, 0.0947, 0.4277], ["H", "2i", 0.1392, 0.6024, 0.5559], ["H", "2i", 0.1794, 0.4361, 0.7964], ["H", "2i", 0.165, 0.0221, 0.619], ["H", "2i", 0.1693, 0.7487, 0.1599], ["H", "2i", 0.2262, 0.2286, 0.2564], ["H", "2i", 0.245, 0.4053, 0.3791], ["H", "2i", 0.2772, 0.5707, 0.9904], ["H", "2i", 0.3069, 0.4855, 0.6239], ["H", "2i", 0.3016, 0.7437, 0.3938], ["H", "2i", 0.3419, 0.9247, 0.1703], ["H", "2i", 0.3533, 1.0044, 0.8331], ["H", "2i", 0.4002, 0.5537, 0.2235], ["H", "2i", 0.4112, 0.8138, 0.6546], ["H", "2i", 0.4423, 0.754, 0.9977], ["H", "2i", 0.4542, 0.7226, 0.7947], ["H", "2i", 0.4244, 0.2731, 0.7678], ["H", "2i", 0.4864, 0.9102, 0.4045], ["H", "2i", 0.4735, 0.2952, 0.5494], ["Cl", "2i", 0.2202, 0.233, 0.9979]], "relaxed_in": "r²SCAN+rVV10", "starting_structure": "a measured one from the Crystallography Open Database"}, "values": {"electron_mass_mₑ": 1.9, "electron_masses_by_direction_mₑ": {"at 15° from the normal to the ac plane": 1.2, "at 12° from a": 1.4, "normal to the ab plane": "over 50"}, "electron_density_of_states_mass_mₑ": 2.7, "effective_density_of_conduction_states_at_300_K_per_cm3": 1.1e+20, "conduction_bottom_at": "Γ", "distance_to_the_next_conduction_band_eV": 2.0, "hole_mass_mₑ": "over 50", "hole_masses_by_direction_mₑ": {"at 9° from [1−10]": "over 50", "at 16° from [110]": "over 50", "at 16° from the normal to the ab plane": "over 50"}, "hole_density_of_states_mass_mₑ": 23, "effective_density_of_valence_states_at_300_K_per_cm3": 2.7e+21, "valence_top_at": "near k = (0.32, 0.38, −0.66)", "distance_to_the_next_valence_band_eV": 0.1}, "ground_state": {"method": "r²SCAN+rVV10", "program": "dft", "energy_above_hull_meV_per_atom": 54, "magnetic_order": "none"}, "notes_on_the_results": {"notes": ["Electrons, whose edge lies at Γ: 1.17 mₑ at 15° from the normal to the ac plane, 1.45 at 12° from a and 570 normal to the ab plane, with a harmonic mean of 1.94. Their density-of-states mass, with all bands and valleys, is 2.71 mₑ. At the edge's own wavevector, the next band lies 2.09 eV higher. Among the states within 0.1 eV of the edge, that vertical distance falls to about 2.00 eV.", "The valence band comes within 0.02 eV of its top at Γ too.", "Holes, whose edge lies at a point near k = (0.32, 0.38, −0.66): 680 mₑ at 9° from [1−10], 1100 at 16° from [110] and 2200 at 16° from the normal to the ab plane, with a harmonic mean of 1100. Their band comes within 0.02 eV of that edge at Γ, where the gap counts as direct. Their density-of-states mass, with all bands and valleys, is 22.9 mₑ. At the edge's own wavevector, the next band lies 0.13 eV lower. Among the states within 0.1 eV of the edge, that vertical distance falls to about 0.10 eV.", "HSE06 puts the valence top at zone-boundary point k = (0.5, −0.5, 0), so the holes' masses may differ from these."], "on_the_method": {"known_error": "We have no test on crystals of molecules or on bands as narrow as its holes', whose masses depend strongly on the functional, and whose real carriers often hop as small polarons."}}, "run_times": {"this_property": ["r²SCAN+rVV10 single point with band energies, 6 runs (75 atoms, 18 k-points): from 9 s (bands at 1 k-point) to 64 s (bands at 297 k-points) on 16 vCPUs, summing to 3.6 min.", "BoltzTraP2, band interpolation and Boltzmann transport (75 atoms, 5 bands, 514 irreducible k-points): 6 s on 4 vCPUs (Intel Xeon).", "Together these used 57 vCPU-minutes."]}}